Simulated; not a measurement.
{"property": "binding energies and charge levels of a defect pair", "host": "monoclinic ZrO₂", "formula": "ZrO2", "space_group": "P2_1/c", "defect": "Cl on a site of O next to Y on a site of Zr", "symbol": "Cl_O–Y_Zr", "method": "The defects' values and the gaps are calculated by DFT, and not measured. The main ones are the hybrid HSE06's, with PBE0's and r²SCAN's beside them where those were obtained. The program is the DFT code, a plane-wave PAW code, at 420 eV, with one mean-value k-point in each supercell. In every functional the cell is held at r²SCAN's lattice, and the host's sites and the distances between them are r²SCAN's. At each charge r²SCAN relaxed many starts in the small cell (sites, bonds made or broken, spins and random moves), and the best of those in the main cell. HSE06 then relaxed the best few at the charges that might be stable, with further starts where a carrier might settle on one atom. PBE0, whose gap is wider, relaxed HSE06's lowest states again. Charged cells have Kumagai and Oba's correction (Phys. Rev. B 89, 195205), by our own code, with the static permittivity. Band edges are the perfect crystal's in the same functional, a hybrid's from a coarse mesh plus r²SCAN's change to a fine one, and they aren't shifted to the measured gap. As a check of the size, r²SCAN's lowest structures were relaxed again in the large cell. There is no spin–orbit coupling, dispersion term or vibrational energy. Each run's spin is collinear and fixed. Open shells with no net spin were tried only on dangling bonds in a covalent crystal, or where some moments had turned over by themselves. Holes on separate anions were mostly tried only with parallel spins, so their net spin is undecided.", "known_error": "Against 60 measured levels of pairs, most of them in Si and none a deep one in an oxide, this method's HSE06 missed by 0.09 eV on average and by at most 0.42, so close levels or spins may be in the wrong order, and 14 of the 60 came out metastable or at or beyond a band's edge. Against 18 measured binding energies HSE06 missed by 0.21 eV on average and by at most 0.74, nearly always binding too strongly. Other functionals' values weren't checked against measurements. Levels in wide-gap oxides and nitrides are probably less sure, since they move with the share of exact exchange. The large cell moved about 95% of r²SCAN's levels and bindings by 0.09 eV or less, though it tends to move a layered host's further. Searching 61 defects again, with three times the random moves, found a lower state in HSE06 for 5 of them, by 0.2 to 0.5 eV, and at 7 of 183 stable charges.", "definitions": "The two parts are nearest neighbours of their kinds of site, and an interstitial lies beside its partner or on an atom beside it. A binding energy is the separate parts' energy less the pair's, so it's positive where they attract. At a fixed charge the parts share it in the cheapest way that their counted states allow, which may leave a hole (h⁺) or an electron (e⁻) to the crystal. At a given Fermi level each has its own stable charge, and electrons come and go at that level. A neutral defect is the lowest of its neutral state and its charged ones with their carriers given to the crystal, at the band's edge or self-trapped. Each charge has the lowest sites, shape and spin that were found for it, so a level may join states on unlike sites. Levels are thermodynamic. Stable charges, structures and unlabelled values are HSE06's. A level at or just beyond an edge is of a localised state, and may lie inside the real gap, above all where HSE06's is too narrow. Another functional's values are for the same charges, from its own valence band, and may lie outside its own gap. They're left out where no such state was obtained in it, or its lowest isn't counted. A state isn't counted if a carrier has over 30% of its weight spread on the far half of the atoms, so shallow, hydrogen-like levels are missing, and such a donor or acceptor shows as charged across the gap. Nor is one in which the host breaks down at an extreme charge, by joining its anions with more holes than the parts bring or by further atoms leaving their sites, though most that have a milder charge's shape do count, as do most pairs with v_O at +2. Such states weren't searched in full. A state's energy is its cell's less the perfect cell's, with its electrons exchanged at the valence band's top and no reservoir for its atoms. Its nearest atoms are in Å from its middle. An atom's moment is the spin in its share of the cell, which can be a neighbour's dangling bond's. A small v is a vacancy.", "notes_with_values_in_HSE06_unless_they_name_another_method": ["Some of these results are doubtful; see the notes after them."], "band_gap_eV": {"HSE06": 5.21, "PBE0": 5.97, "r2SCAN": 4.16}, "binding_energies": {"at_fixed_charge": [{"reaction": "Cl_O(+3) + Y_Zr(+1) → Cl_O–Y_Zr(+4)", "doubt": "Undecided, since in HSE06 it would move by -1.6 eV with the rearranged states that aren't counted.", "binding_eV": {"HSE06": 0.75, "PBE0": 0.74}}, {"reaction": "Cl_O(+3) + Y_Zr(-1) → Cl_O–Y_Zr(+2)", "doubt": "Undecided, since in HSE06 it would move by -0.6 eV with the rearranged states that aren't counted.", "binding_eV": {"HSE06": 0.85, "PBE0": 0.85, "r2SCAN": 0.84, "r2SCAN_in_the_large_cell": 0.88}}, {"reaction": "Cl_O(+1) + Y_Zr(-1) → Cl_O–Y_Zr(0)", "binding_eV": {"HSE06": 0.48, "PBE0": 0.49, "r2SCAN": 0.48, "r2SCAN_in_the_large_cell": 0.5}}, {"reaction": "Cl_O(0) + Y_Zr(-1) → Cl_O–Y_Zr(-1)", "binding_eV": {"HSE06": 0.4, "PBE0": 0.41, "r2SCAN": 0.38, "r2SCAN_in_the_large_cell": 0.4}}], "by_fermi_level_in_HSE06": [{"fermi_level": "the host's own trapped hole's", "reaction": "Cl_O(+3) + Y_Zr(+1) → Cl_O–Y_Zr(+4)", "doubt": "Undecided, since in HSE06 it would move by -1.6 eV with the rearranged states that aren't counted.", "binding_eV": {"HSE06": 0.75}}, {"fermi_level": "mid-gap", "reaction": "Cl_O(+1) + Y_Zr(-1) → Cl_O–Y_Zr(0)", "binding_eV": {"HSE06": 0.48}}, {"fermi_level": "the conduction band's bottom", "reaction": "Cl_O(-1) + Y_Zr(-1) → Cl_O–Y_Zr(-1) + e⁻", "binding_eV": {"HSE06": 0.3}}], "between_neutral_defects_in_HSE06": {"binding_eV": {"HSE06": 4.86}, "with_their_carriers_in_the_crystal": []}}, "stable_charges_in_HSE06": [4, 2, 0, -1], "charge_transition_levels": [{"transition": "(+4/+2)", "above_valence_band_eV": {"HSE06": 0.34, "PBE0": 0.72, "r2SCAN": -0.34, "r2SCAN_in_the_large_cell": -0.34}, "below_conduction_band_in_HSE06_eV": 4.86}, {"transition": "(+2/0)", "above_valence_band_eV": {"HSE06": 0.74, "PBE0": 1.11, "r2SCAN": 0.0, "r2SCAN_in_the_large_cell": 0.01}, "below_conduction_band_in_HSE06_eV": 4.47}, {"transition": "(0/-1)", "above_valence_band_eV": {"HSE06": 4.94, "PBE0": 5.34, "r2SCAN": 4.14, "r2SCAN_in_the_large_cell": 4.14}, "below_conduction_band_in_HSE06_eV": 0.27}], "levels_of_metastable_charges_between": [{"transition": "(+4/+3)", "above_valence_band_eV": {"HSE06": 0.51, "r2SCAN": -0.32}, "below_conduction_band_in_HSE06_eV": 4.69}, {"transition": "(+3/+2)", "above_valence_band_eV": {"HSE06": 0.17, "r2SCAN": -0.37}, "below_conduction_band_in_HSE06_eV": 5.03}, {"transition": "(+2/+1)", "above_valence_band_eV": {"HSE06": 0.9, "r2SCAN": 0.04}, "below_conduction_band_in_HSE06_eV": 4.3}, {"transition": "(+1/0)", "above_valence_band_eV": {"HSE06": 0.57, "r2SCAN": -0.04}, "below_conduction_band_in_HSE06_eV": 4.64}], "parts_alone": {"Cl_O": {"stable_charges_in_HSE06": [3, 1, 0, -1], "charge_transition_levels": [{"transition": "(+3/+1)", "above_valence_band_eV": {"HSE06": 0.55, "PBE0": 0.93, "r2SCAN": -0.18, "r2SCAN_in_the_large_cell": -0.17}, "below_conduction_band_in_HSE06_eV": 4.65}, {"transition": "(+1/0)", "above_valence_band_eV": {"HSE06": 4.86, "PBE0": 5.26, "r2SCAN": 4.05, "r2SCAN_in_the_large_cell": 4.04}, "below_conduction_band_in_HSE06_eV": 0.35}, {"transition": "(0/-1)", "above_valence_band_eV": {"HSE06": 5.1, "PBE0": 5.52, "r2SCAN": 4.22, "r2SCAN_in_the_large_cell": 4.22}, "below_conduction_band_in_HSE06_eV": 0.11}], "levels_of_metastable_charges_between": [{"transition": "(+3/+2)", "above_valence_band_eV": {"HSE06": 0.73, "PBE0": 1.1, "r2SCAN": -0.15, "r2SCAN_in_the_large_cell": -0.14}, "below_conduction_band_in_HSE06_eV": 4.48}, {"transition": "(+2/+1)", "above_valence_band_eV": {"HSE06": 0.37, "PBE0": 0.75, "r2SCAN": -0.22, "r2SCAN_in_the_large_cell": -0.21}, "below_conduction_band_in_HSE06_eV": 4.83}]}, "Y_Zr": {"stable_charges_in_HSE06": [1, 0, -1], "charge_transition_levels": [{"transition": "(+1/0)", "above_valence_band_eV": {"HSE06": 0.31, "PBE0": 0.68}, "below_conduction_band_in_HSE06_eV": 4.9}, {"transition": "(0/-1)", "above_valence_band_eV": {"HSE06": 0.48, "PBE0": 0.86}, "below_conduction_band_in_HSE06_eV": 4.73}]}}, "states": [{"method": "HSE06", "charge": 4, "stable_for_fermi_levels_eV": [0.0, 0.34], "net_spin_μB": 0, "structure": "One Cl lies between the sites, with 4 O at 1.67 to 2.14 Å, 3 Zr at 2.55 to 3.09 Å and 1 Y at 3.05 Å. One Y lies on a 7-fold site of Zr, with 6 O at 2.15 to 2.33 Å and 1 Cl at 3.05 Å. A 3-fold site of O is empty, 3.58 Å from the Cl and 2.18 Å from the Y. Those two atoms are 3.05 Å apart.", "energy_eV": {"HSE06": -178.904}, "of_which_Kumagai_Oba_correction_eV": 1.534, "nearest_atoms": ["Cl -0.33 -2.00 -0.54", "Y 1.13 0.50 0.42", "O -0.36 -1.22 0.93", "O -0.65 -3.52 0.10", "O 0.03 -0.20 -1.42", "O -0.31 -2.91 -2.47", "O 1.73 1.98 1.87", "O 2.55 -0.78 -0.67", "O 2.10 2.03 -0.85", "O -2.82 1.97 -0.69", "O 2.02 -0.70 2.08", "Zr -2.12 3.20 0.93", "Zr -1.68 0.81 -1.96", "O -1.09 2.10 2.42", "Zr -2.37 -2.21 0.97", "Zr 1.55 -1.80 -2.33", "O -0.37 2.30 -2.44", "O -0.26 4.01 1.03", "O -2.73 -0.69 -0.54", "O 2.08 -3.33 -0.85"], "next_state_found": {"method": "HSE06", "higher_by_eV": {"HSE06": 0.14}, "net_spin_μB": 0, "structure": "One Cl lies between the sites, with 3 O at 1.62 to 1.78 Å, 3 Zr at 2.61 to 3.11 Å and 1 Y at 3.14 Å. One Y lies on a 7-fold site of Zr, with 6 O at 2.15 to 2.36 Å and 1 Cl at 3.14 Å. A 3-fold site of O is empty, 1.97 Å from the Cl and 2.29 Å from the Y. Those two atoms are 3.14 Å apart."}}, {"method": "HSE06", "charge": 3, "stable_for_fermi_levels_eV": null, "net_spin_μB": 1, "structure": "One Cl lies between the sites, with 2 O at 1.74 to 1.99 Å, 4 Zr at 2.57 to 3.32 Å and 1 Y at 2.93 Å. One Y lies on a 7-fold site of Zr, with 6 O at 2.16 to 2.33 Å and 1 Cl at 2.93 Å. A 3-fold site of O is empty, 1.87 Å from the Cl and 2.26 Å from the Y. Those two atoms are 2.93 Å apart. Its largest moments, in μB, are 0.73 on O and 0.12 on Cl.", "energy_eV": {"HSE06": -178.39}, "of_which_Kumagai_Oba_correction_eV": 0.899}, {"method": "HSE06", "charge": 2, "stable_for_fermi_levels_eV": [0.34, 0.74], "net_spin_μB": 0, "structure": "One Cl lies between the sites, with 1 O at 1.68 Å, 3 Zr at 2.56 to 3.32 Å and 1 Y at 2.70 Å. One Y lies on a 7-fold site of Zr, with 6 O at 2.14 to 2.34 Å and 1 Cl at 2.70 Å. A 3-fold site of O is empty, 1.59 Å from the Cl and 2.29 Å from the Y. Those two atoms are 2.70 Å apart.", "energy_eV": {"HSE06": -178.217}, "of_which_Kumagai_Oba_correction_eV": 0.473, "nearest_atoms": ["Cl -0.38 0.93 -0.77", "Y 0.83 -1.35 0.04", "O -0.15 -0.35 -1.84", "O 1.52 -2.73 1.52", "O -1.16 -2.14 -0.27", "O 1.91 -2.74 -1.23", "O -1.03 3.01 -0.21", "O 1.69 -0.02 1.68", "Zr 0.36 1.16 2.78", "O 2.33 0.06 -1.08", "Zr -2.52 1.59 0.47", "O -1.43 2.06 2.22", "O -0.48 2.28 -3.00", "Zr 1.32 1.19 -2.74", "O -0.86 -0.42 3.27", "O -2.96 0.02 -0.95", "O 1.89 2.63 -1.24", "O 1.36 2.61 1.41"], "next_state_found": {"method": "HSE06", "higher_by_eV": {"HSE06": 0.03}, "net_spin_μB": 0, "structure": "One Cl lies between the sites, with 1 O at 1.67 Å and 3 Zr at 2.52 to 2.98 Å. One Y lies on a 7-fold site of Zr, with 6 O at 2.16 to 2.35 Å and 1 Cl at 3.33 Å. A 3-fold site of O is empty, 1.55 Å from the Cl and 2.27 Å from the Y. Those two atoms are 3.33 Å apart."}}, {"method": "HSE06", "charge": 1, "stable_for_fermi_levels_eV": null, "net_spin_μB": 1, "structure": "One Cl lies 0.91 Å from a 3-fold site of O, with 8 O at 2.37 to 2.99 Å, 3 Zr at 2.47 to 3.03 Å and 1 Y at 2.74 Å. One Y lies on a 7-fold site of Zr, with 6 O at 2.17 to 2.36 Å and 1 Cl at 2.74 Å. Those two atoms are 2.74 Å apart. Its largest moments, in μB, are 0.77 on O and 0.14 on Cl.", "energy_eV": {"HSE06": -177.314}, "of_which_Kumagai_Oba_correction_eV": 0.143}, {"method": "HSE06", "charge": 0, "stable_for_fermi_levels_eV": [0.74, 4.94], "net_spin_μB": 0, "structure": "One Cl lies 0.70 Å from a 3-fold site of O, with 2 Zr at 2.44 to 2.45 Å, 9 O at 2.62 to 3.05 Å and 1 Y at 2.66 Å. One Y lies on a 7-fold site of Zr, with 6 O at 2.17 to 2.35 Å and 1 Cl at 2.66 Å. Those two atoms are 2.66 Å apart.", "energy_eV": {"HSE06": -176.744}, "of_which_Kumagai_Oba_correction_eV": 0, "nearest_atoms": ["Cl -0.28 0.20 -1.29", "Y 0.28 -0.20 1.29", "O -0.94 1.48 1.91", "O 1.01 -1.69 2.70", "O -1.63 -1.24 0.82", "O 1.45 0.96 2.91", "O 1.44 -1.76 -0.02", "O 1.85 1.13 0.14", "Zr 0.91 2.31 -1.54", "Zr -2.53 -0.71 -1.01", "O -1.19 -2.23 -1.67", "O 0.10 1.63 -3.54", "O -2.92 0.88 -2.41", "O 2.34 0.99 -2.46"], "next_state_found": {"method": "HSE06", "higher_by_eV": {"HSE06": 0.2}, "net_spin_μB": 0, "structure": "One Cl lies 0.64 Å from a 3-fold site of O, with 2 Zr at 2.41 to 2.60 Å, 1 Y at 2.47 Å and 8 O at 2.63 to 3.07 Å. One Y lies 0.34 Å from a 7-fold site of Zr, with 6 O at 2.16 to 2.45 Å and 1 Cl at 2.47 Å. Those two atoms are 2.47 Å apart."}}, {"method": "HSE06", "charge": -1, "stable_for_fermi_levels_eV": [4.94, 5.21], "net_spin_μB": 1, "structure": "One Cl lies 0.71 Å from a 3-fold site of O, with 2 Zr at 2.44 to 2.46 Å, 9 O at 2.62 to 3.07 Å and 1 Y at 2.67 Å. One Y lies on a 7-fold site of Zr, with 6 O at 2.16 to 2.35 Å and 1 Cl at 2.67 Å. Those two atoms are 2.67 Å apart. Its largest moments, in μB, are 0.39 on Zr.", "energy_eV": {"HSE06": -171.808}, "of_which_Kumagai_Oba_correction_eV": -0.007, "nearest_atoms": ["Cl -0.29 0.19 -1.29", "Y 0.29 -0.19 1.29", "O -0.93 1.48 1.92", "O 1.03 -1.68 2.71", "O -1.61 -1.26 0.84", "O 1.47 0.97 2.91", "O 1.47 -1.75 -0.02", "O 1.86 1.13 0.15", "Zr 0.92 2.31 -1.51", "Zr -2.53 -0.77 -0.96", "O -1.12 -2.26 -1.69", "O 0.12 1.64 -3.53", "O -2.92 0.90 -2.42", "O 2.36 1.00 -2.45"], "next_state_found": {"method": "HSE06", "higher_by_eV": {"HSE06": 0.22}, "net_spin_μB": 1, "structure": "One Cl lies 0.65 Å from a 3-fold site of O, with 2 Zr at 2.42 to 2.60 Å, 1 Y at 2.48 Å and 8 O at 2.63 to 3.09 Å. One Y lies 0.32 Å from a 7-fold site of Zr, with 6 O at 2.16 to 2.44 Å and 1 Cl at 2.48 Å. Those two atoms are 2.48 Å apart. Its largest moments, in μB, are 0.39 on Zr."}}, {"method": "HSE06", "charge": -2, "stable_for_fermi_levels_eV": null, "net_spin_μB": 0, "structure": "One Cl lies 0.70 Å from a 3-fold site of O, with 2 Zr at 2.45 to 2.48 Å, 9 O at 2.62 to 3.11 Å and 1 Y at 2.67 Å. One Y lies on a 7-fold site of Zr, with 6 O at 2.16 to 2.35 Å and 1 Cl at 2.67 Å. Those two atoms are 2.67 Å apart.", "energy_eV": {"HSE06": -166.575}, "of_which_Kumagai_Oba_correction_eV": 0.124}], "search": {"charges_tried": [-4, -3, -2, -1, 0, 1, 2, 3, 4, 5, 6], "r2SCAN_relaxations_in_the_small_cell": 699, "r2SCAN_relaxations_in_the_main_cell": 66, "HSE06_relaxations": 36}, "host_crystal": {"lattice": "relaxed in r²SCAN", "primitive_cell_Å": ["5.1540 0.0000 -0.0098", "0.0000 5.2256 0.0000", "-0.8618 0.0000 5.2606"], "atoms_Å": ["Zr 0.9036 0.2201 1.5249", "Zr 3.3885 5.0055 3.7259", "Zr 3.8195 2.8328 1.0956", "Zr 0.4727 2.3927 4.1552", "O -0.1904 3.8812 2.7459", "O 4.4826 1.3444 2.5049", "O 4.0516 1.2684 5.1352", "O 0.2405 3.9572 0.1156", "O 1.6574 0.8734 3.4432", "O 2.6348 4.3522 1.8076", "O 2.2039 3.4861 4.4379", "O 2.0883 1.7394 0.8129"], "static_permittivity_in_r2SCAN_xx_yy_zz": [22.5, 21.0, 16.8], "supercells": {"small": {"atoms": 72, "nearest_image_Å": 9.6}, "main": {"atoms": 144, "nearest_image_Å": 12.5, "matrix": [[-1, -2, -1], [1, -2, 1], [-2, 1, 1]], "k_point": [0.23, -0.23, 0.208]}, "large": {"atoms": 288, "nearest_image_Å": 16}}}, "notes_on_the_results": {"notes_with_values_in_HSE06_unless_they_name_another_method": ["Cl_O–Y_Zr(+2) has a state in which atoms of the host have joined or left their sites, which isn't counted, whether the host or a guest holds the further holes. It would lie under the less positive charges for a Fermi level below 0.81 eV. The state that is given lies 0.15 eV above it.", "Cl_O(+3) has a state in which atoms of the host have joined or left their sites, which isn't counted, whether the host or a guest holds the further holes. It would lie under the less positive charges for a Fermi level below 0.82 eV. The state that is given lies 0.54 eV above it.", "Cl_O(+5) has a state in which atoms of the host have joined or left their sites, which isn't counted, whether the host or a guest holds the further holes. It would lie under the less positive charges for a Fermi level below 0.39 eV.", "Y_Zr(+1) has a state in which atoms of the host have joined or left their sites to take the further holes, which isn't counted. It would lie under the less positive charges for a Fermi level below 0.91 eV. The state that is given lies 1.03 eV above it.", "Y_Zr(+2) has a state in which atoms of the host have joined or left their sites to take the further holes, which isn't counted. It would lie under the less positive charges for a Fermi level below 0.67 eV.", "In HSE06 the host traps a hole by itself, 0.17 eV from the band's edge, so a further one that a defect holds no more than 0.05 eV deeper isn't counted."]}, "run_times": ["search of many r²SCAN relaxations, four at a time, in the small cell, 14 runs (72 atoms): 729 to 2,504 s each on 16 vCPUs (AMD EPYC).", "r²SCAN relaxation, in the main cell, 75 runs: 39 to 562 s each on 8 vCPUs (AMD EPYC, Intel Xeon).", "HSE06 band edges, in the primitive cell (12 atoms): 15 s on 32 vCPUs (AMD EPYC).", "r²SCAN band edges, in the primitive cell, 2 runs (12 atoms): 4 to 33 s each on 32 vCPUs (AMD EPYC).", "HSE06 relaxation, in the main cell, 37 runs: 6 to 20 s each on one H100.", "r²SCAN relaxation, in the large cell, 6 runs: 4 to 10 s each on one H100.", "PBE0 relaxation, in the main cell, 6 runs: 6 to 9 s each on one H100.", "PBE0 band edges, in the primitive cell (12 atoms): 13 s on 32 vCPUs (AMD EPYC)."]}